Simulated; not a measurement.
{"formula": "Mn11Ge8", "space_group": "Pnma", "property": "pair of antisites", "of": {"defect": "Ge and Mn on each other's sites", "charge": 0}, "method": {"name": "r²SCAN supercell, relaxed in a fixed cell", "program": "dft", "known_error": "It wasn't checked against measurement; in our tests larger cells changed it by up to 0.52 eV, and may change it by more where the two atoms aren't neighbours or leave their sites."}, "notes": ["An element's sites are numbered in the order in which the structure lists them.", "The remaining notes are on the crystal's structure and ground state.", "r²SCAN can give a metal moments that are too large, or that the real one lacks, and can choose the wrong order.", "r²SCAN's large moments on Mn made several metals' volumes over 5% too large in our tests."], "structure": {"cell": {"a": 13.231, "b": 5.074, "c": 15.958}, "sites": [["Mn", "4c", 0.044, 0.25, 0.0974], ["Mn", "4c", 0.1312, 0.25, 0.5419], ["Mn", "4c", 0.1896, 0.25, 0.2483], ["Mn", "4c", 0.2506, 0.25, 0.9708], ["Mn", "4c", 0.3639, 0.25, 0.1532], ["Mn", "4c", 0.3748, 0.25, 0.4914], ["Mn", "4c", 0.4331, 0.25, 0.6975], ["Mn", "8d", 0.0595, 0.0016, 0.3793], ["Mn", "8d", 0.1342, 0.5036, 0.8263], ["Ge", "4c", 0.0057, 0.25, 0.2473], ["Ge", "4c", 0.0492, 0.25, 0.9382], ["Ge", "4c", 0.0833, 0.25, 0.6953], ["Ge", "4c", 0.2244, 0.25, 0.403], ["Ge", "4c", 0.2967, 0.25, 0.8075], ["Ge", "4c", 0.4436, 0.25, 0.0155], ["Ge", "8d", 0.2117, 0.5049, 0.1131]], "relaxed_in": "r²SCAN", "starting_structure": "a calculated one from the Materials Project"}, "values": {"energy_to_exchange_two_nearby_atoms_eV": null}, "ground_state": {"method": "r²SCAN", "program": "dft", "energy_above_hull_meV_per_atom": 27, "magnetic_order": "ferromagnetic"}, "notes_on_the_results": {"notes": ["Its energy isn't settled. Its run on the final, finer k-points didn't finish, which leaves only its energy on the relaxation's. In a supercell of 152 atoms that repeats every 10.1 Å, the calculation gave 1.43 eV for the exchange of Ge7–Mn1 (2.58 Å). The cell's net moment changed by +0.39 μB. A lone swap's energy in this crystal may be very different, so nothing here counts as a value. A learned potential (PET-OMat) gave DFT its first guess. Ge5–Mn8 (2.56 Å), Ge3–Mn7 (2.62 Å) and Ge5–Mn4 (2.68 Å) don't count, since on relaxing one of the two atoms goes back to its own site."]}, "run_times": {"this_property": ["Choice of a supercell, 2 runs: 1 to 2 s each on 16 vCPUs.", "The learned potential PET-OMat, relaxations of a supercell with an antisite pair, 2 runs (152 atoms): 88 s (4 defect positions) and 4.1 min (93 defect positions) on 16 vCPUs.", "r²SCAN relaxation in a fixed cell, 33 runs (152 atoms, 12 k-points, spin-polarised): from 6.2 min (5 steps) to 35 min (12 steps) on 16 vCPUs, summing to 8.0 h.", "r²SCAN relaxation in a fixed cell, 12 runs (152 atoms, 12 k-points, spin-polarised): from 17 s (4 steps) to 45 s (16 steps) on one H100 GPU, summing to 4.4 min.", "r²SCAN single point, 20 runs (spin-polarised): from 67 s (76 atoms, 24 k-points) to 16 min (152 atoms, 12 k-points) on 16 vCPUs, summing to 2.4 h.", "r²SCAN single point, 15 runs (spin-polarised): from 9 s (76 atoms, 144 k-points) to 15 s (152 atoms, 12 k-points) on one H100 GPU, summing to 3.2 min.", "r²SCAN single point, 2 runs (152 atoms, 72 k-points, spin-polarised): 9.2 to 17 min each on 32 vCPUs.", "r²SCAN single point, out of memory, 4 runs (152 atoms, 72 k-points, spin-polarised): 33 to 42 s each on 16 vCPUs (Intel Xeon), summing to 2.5 min.", "Together these used 183 vCPU-hours and 7.6 min of an H100.", "Its runs, timed or not, include those on the perfect crystal."]}}